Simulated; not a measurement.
{"material": "amorphous SiO₂/largely crystalline HfO₂ with an oxide layer of 50% La and 50% Sm", "family": "dipole layers between amorphous silica and largely crystalline hafnia", "design": {"dopant": "La", "codopant": "Sm", "share": 50}, "added_cations_1e14_per_cm2": {"La": 3.63, "Sm": 3.63}, "method": "Learned potentials made this structure. NEP89 quenched the two films, and PET-MAD relaxed them, and then, with every mass set to 25 u, melted the middle of the stack at 5000 K, held it at 3200 K for 4.5 ps, cooled it to 1400 K in 9 ps and then to 100 K, and relaxed it. r²SCAN in our DFT code at 500 eV (PAW, Γ point, dipole correction) then relaxed it for up to 12 steps, towards 0.12 eV/Å. Atoms tagged 0 stayed where the potentials put them, and those tagged 2 moved as one body. The undoped stacks' and crystalline oxides' values were calculated beforehand in our DFT code, with the same PAW files. A threshold shift is the vacuum step of a blank, which is the same stack with a layer of HfO₂, less this stack's. The learned potential is poor for open 4f shells, so it melted Y in place of Sm, and only the DFT relaxation tells the two apart. There Sm is trivalent, with its 4f electrons held in the core, so their levels are left out of the gap.", "check_against_measurements": "This method missed its check: for six elements, differences between mean shifts were 0.32 V off, where 0.25 was allowed and predicting no change gives 0.44. That supports a large change's direction, and not its size. The other quantities are unchecked. No measured shift was compared for Sm.", "limits": "There is no silicon channel, gate metal or fixed charge, and the layer was put at the interface by hand. The potentials have no explicit long-range electrostatics. PET-MAD's energies favour large dipoles more than r²SCAN's do, so it probably exaggerates differences between layers. The slab's free faces can set its gap. The melt's height is fixed by an assumed volume for each oxide, which the added thickness mostly repeats.", "note": "This is one small glass. Its step scatters from glass to glass by 0.6 to 1.2 V, depending on the layer, so only the mean of many is a prediction. A state's shares are as our DFT code divides it among the atoms, and another division would give other shares.", "caution": "Some of these results are doubtful; see the notes after them.", "zero_of_the_shifts": "The blank only adds HfO₂ to HfO₂, which should shift nothing, yet its vacuum step lies 0.26 ± 0.05 V from that of the stack with no layer, for an unknown cause. So the zero of these shifts is unsure by about that much, and those from the blank were mostly more negative than the measured ones.", "threshold_shift_of_all_cells_V": {"mean": -0.546, "standard_error": 0.072, "cells": 128, "mean_from_the_stack_with_no_layer": -0.282}, "r2SCAN": {"vacuum_step_hafnia_less_silica_eV": 0.055, "slab_gap_eV": 3.546, "highest_filled_state_shares": {"O": 0.96, "Si": 0.0, "Hf": 0.04, "La": 0.0, "Sm": 0.0}, "lowest_empty_state_shares": {"O": 0.25, "Si": 0.03, "Hf": 0.02, "La": 0.67, "Sm": 0.03}, "threshold_shift_V": -1.626, "largest_force_left_eV_per_angstrom": 0.106, "dopants": {"La": {"effective_coordination_number": 4.62, "oxygen_bond_angstrom": 2.374, "share_of_its_oxygens_on_Si": 0.39, "share_of_its_oxygens_on_Hf": 0.56}, "Sm": {"effective_coordination_number": 5.43, "oxygen_bond_angstrom": 2.36, "share_of_its_oxygens_on_Si": 0.29, "share_of_its_oxygens_on_Hf": 0.71}}, "Si_O_Si_bridges": 43, "oxygens_on_one_Si": 10, "O_O_bonds": 0}, "structure_from_the_learned_potentials": {"cell_angstrom": [10.5, 10.5, 29.0], "elements": "O Si Si O O Si Si O O Si O O O O O O Si Si O O O O O Si O O O O O Si O O Si Si Si O O O O O Si O Si O O Si O Si O O O O O O Si Si Si O Si O Si O O O O O Si Si Si O O O O O O O Hf O O Hf Hf O Hf O Hf O O Hf O O O Hf O O Hf O Hf O O Hf O O O O Hf O O O Hf Hf O O O Hf O Hf O Hf O O O Hf O Hf O Hf O O O Hf O O Hf O O Hf O Hf O O O Hf O O O O O La Sm O La O O O Sm O O La La Sm O Sm O O", "tags": "01110110100100100000110011110000010110001101001101000110001101001101100012212112121121211212222111121122221221122221211121122112121112212211212211111111111111111111", "positions_angstrom": [[3.617, 1.126, 7.175], [8.406, 0.782, 11.795], [4.166, 2.838, 13.938], [8.834, 1.394, 10.292], [2.63, 7.328, 5.348], [6.369, 6.218, 12.116], [1.593, 1.317, 10.534], [6.095, 4.151, 5.586], [4.961, 6.164, 12.922], [1.507, 3.139, 5.971], [9.418, 0.23, 5.802], [1.367, 7.89, 9.574], [2.141, 4.634, 5.732], [0.182, 6.115, 5.794], [6.02, 2.812, 9.99], [10.441, 2.784, 5.639], [6.279, 2.517, 5.776], [1.749, 6.162, 6.124], [7.219, 9.412, 6.654], [8.988, 1.961, 7.725], [2.268, 10.479, 11.191], [8.132, 9.728, 11.546], [2.459, 2.173, 5.075], [8.832, 9.543, 6.755], [10.103, 4.468, 13.149], [4.198, 8.612, 10.638], [9.372, 7.612, 10.621], [4.98, 3.628, 15.054], [9.32, 8.074, 6.359], [2.61, 7.685, 8.444], [4.846, 8.746, 6.115], [6.202, 2.205, 7.375], [6.778, 5.261, 6.576], [8.698, 8.246, 11.96], [9.443, 6.507, 6.73], [0.602, 0.913, 9.299], [7.092, 1.691, 12.089], [1.699, 2.822, 7.566], [9.465, 6.393, 8.362], [7.808, 2.2, 5.324], [3.315, 10.261, 14.449], [5.908, 6.472, 10.543], [3.26, 8.761, 5.892], [9.731, 8.302, 13.178], [5.09, 1.649, 5.059], [9.194, 1.832, 6.1], [2.886, 1.9, 9.741], [3.78, 9.956, 11.495], [9.324, 9.931, 8.254], [0.425, 5.525, 10.408], [3.969, 6.852, 8.758], [2.619, 8.9, 7.37], [6.53, 4.688, 8.076], [4.901, 0.589, 11.17], [5.661, 2.013, 11.381], [3.077, 2.262, 8.202], [6.088, 8.315, 7.021], [6.265, 6.781, 6.531], [10.493, 6.889, 9.662], [9.417, 1.013, 13.037], [3.602, 1.123, 5.544], [0.881, 2.352, 11.534], [8.343, 5.433, 6.231], [1.749, 6.509, 7.732], [2.716, 3.612, 13.763], [7.338, 7.49, 12.465], [5.746, 3.326, 8.453], [9.549, 0.911, 8.886], [5.08, 7.573, 9.728], [5.972, 8.356, 8.654], [3.092, 10.142, 5.042], [4.138, 3.494, 8.302], [4.383, 3.745, 18.929], [0.32, 7.896, 21.935], [0.369, 9.648, 23.89], [9.504, 3.137, 18.911], [1.735, 9.646, 22.415], [6.896, 6.136, 20.263], [1.962, 9.644, 20.407], [6.984, 2.639, 22.433], [7.824, 7.658, 16.578], [5.572, 0.894, 21.945], [5.436, 3.427, 17.028], [7.327, 2.597, 20.346], [9.575, 4.39, 23.525], [2.382, 10.31, 17.963], [8.427, 9.643, 23.955], [7.873, 4.44, 19.677], [7.684, 0.811, 18.141], [8.095, 4.389, 22.147], [9.332, 6.439, 15.94], [6.983, 6.14, 22.433], [3.17, 9.644, 23.949], [8.429, 6.143, 23.955], [1.734, 2.645, 22.412], [4.709, 1.619, 17.508], [6.132, 8.01, 19.565], [9.375, 3.457, 15.514], [9.559, 5.707, 19.809], [6.987, 9.641, 22.429], [0.284, 8.778, 16.28], [0.722, 7.921, 18.616], [5.613, 2.639, 23.906], [5.568, 4.389, 21.947], [1.733, 6.146, 22.415], [2.85, 7.896, 22.131], [5.903, 8.152, 17.446], [8.098, 7.891, 22.142], [9.574, 7.892, 23.525], [3.427, 5.472, 18.755], [4.74, 9.651, 19.324], [5.569, 7.885, 21.946], [8.428, 2.639, 23.958], [9.576, 0.893, 23.524], [5.614, 6.138, 23.906], [9.796, 7.777, 19.897], [0.318, 4.394, 21.933], [8.642, 2.418, 17.042], [3.727, 9.485, 13.036], [4.6, 5.41, 17.018], [0.371, 2.645, 23.891], [0.67, 4.299, 19.658], [7.257, 4.091, 17.809], [4.317, 4.393, 23.527], [5.613, 9.642, 23.896], [3.021, 8.672, 19.131], [1.894, 5.861, 20.245], [2.852, 0.894, 22.129], [7.195, 9.664, 20.357], [4.317, 7.892, 23.527], [3.024, 7.35, 17.466], [10.107, 0.986, 16.595], [8.325, 0.747, 19.947], [2.848, 4.398, 22.131], [0.37, 6.143, 23.891], [0.481, 10.053, 17.773], [0.323, 0.899, 21.933], [4.318, 0.892, 23.526], [8.189, 7.814, 18.636], [4.339, 7.052, 19.63], [8.1, 0.892, 22.138], [4.562, 7.159, 16.018], [3.171, 2.644, 23.942], [3.171, 6.146, 23.946], [7.902, 9.413, 15.733], [2.785, 6.64, 14.944], [1.779, 2.743, 20.228], [0.599, 2.538, 14.054], [6.009, 0.102, 16.697], [4.813, 2.922, 12.418], [2.793, 5.824, 12.947], [1.718, 0.058, 14.52], [1.563, 4.876, 17.896], [7.388, 4.962, 12.336], [9.905, 9.843, 14.639], [9.819, 9.965, 19.487], [6.554, 6.589, 15.437], [9.413, 4.045, 11.106], [3.744, 1.446, 19.643], [8.389, 5.102, 14.488], [4.204, 9.378, 15.538], [1.05, 6.728, 16.59], [4.031, 1.262, 14.361], [6.905, 2.113, 16.108]]}, "structure_after_r2SCAN": {"cell_angstrom": [10.5, 10.5, 29.0], "elements": "O Si Si O O Si Si O O Si O O O O O O Si Si O O O O O Si O O O O O Si O O Si Si Si O O O O O Si O Si O O Si O Si O O O O O O Si Si Si O Si O Si O O O O O Si Si Si O O O O O O O Hf O O Hf Hf O Hf O Hf O O Hf O O O Hf O O Hf O Hf O O Hf O O O O Hf O O O Hf Hf O O O Hf O Hf O Hf O O O Hf O Hf O Hf O O O Hf O O Hf O O Hf O Hf O O O Hf O O O O O La Sm O La O O O Sm O O La La Sm O Sm O O", "tags": "01110110100100100000110011110000010110001101001101000110001101001101100012212112121121211212222111121122221221122221211121122112121112212211212211111111111111111111", "positions_angstrom": [[3.617, 1.126, 7.175], [8.399, 0.753, 11.79], [4.298, 2.752, 13.87], [8.787, 1.34, 10.275], [2.63, 7.328, 5.348], [6.391, 6.144, 12.046], [1.596, 1.31, 10.51], [6.095, 4.151, 5.586], [4.97, 6.109, 12.817], [1.507, 3.139, 5.971], [9.418, 0.23, 5.802], [1.365, 7.913, 9.548], [2.141, 4.634, 5.732], [0.182, 6.115, 5.794], [6.062, 2.793, 9.956], [10.441, 2.784, 5.639], [6.279, 2.517, 5.776], [1.749, 6.162, 6.124], [7.219, 9.412, 6.654], [8.988, 1.961, 7.725], [2.266, 10.441, 11.097], [8.196, 9.681, 11.641], [2.459, 2.173, 5.075], [8.832, 9.543, 6.755], [10.022, 4.291, 13.144], [4.162, 8.573, 10.558], [9.332, 7.626, 10.504], [5.24, 3.596, 14.833], [9.32, 8.074, 6.359], [2.61, 7.685, 8.444], [4.846, 8.746, 6.115], [6.202, 2.205, 7.375], [6.778, 5.261, 6.576], [8.728, 8.152, 11.91], [9.443, 6.507, 6.73], [0.585, 0.941, 9.282], [7.026, 1.566, 12.078], [1.699, 2.822, 7.566], [9.465, 6.393, 8.362], [7.808, 2.2, 5.324], [3.419, 10.227, 14.318], [5.928, 6.426, 10.475], [3.26, 8.761, 5.892], [9.854, 8.091, 13.032], [5.09, 1.649, 5.059], [9.194, 1.832, 6.1], [2.883, 1.919, 9.734], [3.789, 9.941, 11.364], [9.324, 9.931, 8.254], [0.492, 5.572, 10.434], [3.969, 6.852, 8.758], [2.619, 8.9, 7.37], [6.53, 4.688, 8.076], [4.908, 0.542, 10.947], [5.659, 1.939, 11.289], [3.077, 2.262, 8.202], [6.088, 8.315, 7.021], [6.265, 6.781, 6.531], [10.508, 6.893, 9.647], [9.421, 1.083, 12.982], [3.602, 1.123, 5.544], [0.936, 2.348, 11.522], [8.343, 5.433, 6.231], [1.749, 6.509, 7.732], [2.816, 3.447, 13.809], [7.356, 7.418, 12.379], [5.746, 3.326, 8.453], [9.534, 0.908, 8.884], [5.094, 7.543, 9.709], [5.972, 8.356, 8.654], [3.092, 10.142, 5.042], [4.138, 3.494, 8.302], [4.548, 3.617, 18.728], [0.372, 7.835, 21.649], [0.421, 9.586, 23.604], [9.584, 3.029, 18.777], [1.786, 9.584, 22.129], [6.98, 6.08, 20.013], [1.899, 9.629, 20.103], [7.035, 2.578, 22.147], [7.78, 7.571, 16.347], [5.624, 0.833, 21.659], [5.568, 3.406, 16.879], [7.36, 2.529, 20.062], [9.627, 4.329, 23.239], [2.548, 10.087, 17.755], [8.479, 9.582, 23.669], [7.937, 4.392, 19.468], [7.72, 0.77, 17.841], [8.147, 4.328, 21.86], [9.208, 6.296, 15.768], [7.035, 6.079, 22.147], [3.222, 9.583, 23.663], [8.481, 6.082, 23.669], [1.786, 2.584, 22.126], [4.868, 1.572, 17.223], [6.136, 7.928, 19.317], [9.774, 3.48, 15.628], [9.615, 5.638, 19.549], [7.038, 9.58, 22.143], [0.424, 8.681, 16.113], [0.715, 7.819, 18.444], [5.665, 2.578, 23.62], [5.62, 4.327, 21.661], [1.785, 6.085, 22.129], [2.901, 7.835, 21.845], [5.881, 8.108, 17.222], [8.15, 7.83, 21.856], [9.625, 7.831, 23.239], [3.509, 5.274, 18.547], [4.653, 9.405, 19.313], [5.621, 7.824, 21.66], [8.48, 2.578, 23.672], [9.627, 0.831, 23.238], [5.666, 6.076, 23.62], [9.735, 7.72, 19.682], [0.37, 4.333, 21.647], [8.865, 2.324, 16.934], [3.828, 9.516, 12.897], [4.578, 5.258, 16.782], [0.422, 2.584, 23.604], [0.721, 4.224, 19.445], [7.386, 4.11, 17.568], [4.368, 4.332, 23.241], [5.665, 9.58, 23.61], [2.987, 8.357, 19.086], [1.952, 5.861, 19.975], [2.904, 0.832, 21.843], [7.204, 9.596, 20.07], [4.369, 7.831, 23.241], [3.045, 7.207, 17.317], [10.259, 0.866, 16.49], [8.325, 0.671, 19.671], [2.9, 4.336, 21.845], [0.421, 6.082, 23.605], [0.635, 9.889, 17.664], [0.375, 0.838, 21.647], [4.37, 0.831, 23.24], [8.188, 7.735, 18.369], [4.436, 6.824, 19.417], [8.152, 0.83, 21.852], [4.52, 7.09, 15.85], [3.223, 2.583, 23.656], [3.223, 6.085, 23.66], [7.97, 9.298, 15.434], [2.766, 6.543, 14.728], [1.869, 2.683, 19.96], [0.683, 2.439, 14.086], [6.14, 0.136, 16.162], [4.759, 2.83, 12.287], [2.824, 5.626, 12.762], [1.858, 0.127, 14.358], [1.648, 4.691, 17.71], [7.356, 4.857, 12.242], [10.012, 9.737, 14.455], [9.8, 9.865, 19.262], [6.477, 6.488, 15.272], [9.46, 4.016, 11.123], [3.745, 1.185, 19.333], [8.117, 4.69, 14.583], [4.225, 9.246, 15.348], [0.998, 6.511, 16.356], [4.31, 1.16, 14.339], [7.216, 2.264, 15.762]]}, "notes_on_the_results": {"known_limit": "Where our DFT code holds a lanthanide's 4f shell in the core, it uses pslibrary's PAW files with an added f projector. That projector was set by agreement with VASP, so a repeat in VASP isn't wholly independent. "}, "run_times": ["melt and quench of 2 cells with the learned potential PET-MAD, 64 runs (164 atoms): 2,513 to 6,662 s each on 4 vCPUs (AMD EPYC, Intel Xeon).", "r²SCAN relaxation in our DFT code, 128 runs (164 atoms): 166 to 1,082 s each on 16 vCPUs (AMD EPYC, Intel Xeon).", "HSE06 single point in our DFT code, 4 runs (164 atoms): 564 to 1,004 s each on 16 vCPUs (AMD EPYC, Intel Xeon)."]}